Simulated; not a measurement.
{"formula": "TiNbPt2", "space_group": "Cmmm", "property": "orbital make-up of the electronic states", "method": {"name": "r²SCAN, with Löwdin's projections of the states", "program": "our DFT code", "known_error": "In our tests on 61 crystals, our DFT code and VASP agreed within 0.05 eV on a centre and 1 point on a share nine times in ten, but another choice of orbitals often changes a share by 10 to 60% of itself, and typically moves a centre by 0.1 eV, or by 0.3 for an early metal's d and 0.7 for a metal's p."}, "notes": ["Our DFT code projects the states on free atoms' orbitals, made orthogonal by Löwdin's method, and our own script averages over energy, so counts and shares are approximate.", "A shell's centre is the mean energy of the middle 80% of its filled states, over all its element's atoms, and its marks are the means around their 10% and 90% points. Its count includes its share of the bonds, so a formally empty shell has one too.", "Energies are from the Fermi level, and states are counted down to −12 eV, or −17 for Ti 3d and Nb 4d. A shell may have gaps between its marks, so its centre is a mean and needn't be a level. Weight in a distant band can pull a mark far out, and the centre too.", "Densities of states are of both spins, and are converged to about 5%, except beside narrow peaks and in dips. Those at the Fermi level are averaged over about 0.1 eV, so beside a steep edge they take in its tail.", "The rest of the states lies in shells that aren't named, such as most elements' outer s, or in no orbital, as between the atoms. Most metals' empty p shells aren't projected on, so their neighbours' counts and shares take in part of that weight.", "These states are calculated without spin–orbit coupling, which would split Pt 5d.", "The remaining notes are on the crystal's structure and ground state.", "r²SCAN can give a metal moments that are too large, or that the real one lacks, and can choose the wrong order."], "structure": {"cell": {"a": 5.6, "b": 8.035, "c": 2.805}, "sites": [["Ti", "2a", 0, 0, 0], ["Nb", "2b", 0.5, 0, 0], ["Pt", "4f", 0.25, 0.25, 0.5]], "relaxed_in": "r²SCAN", "starting_structure": "a calculated one from the Alexandria database"}, "values": {"filled_shells": {"Ti 3d": {"electrons_per_atom": 2.8, "centre_eV": -2.02, "lower_mark_eV": -5.4, "upper_mark_eV": -0.3}, "Nb 4d": {"electrons_per_atom": 4.3, "centre_eV": -2.64, "lower_mark_eV": -5.9, "upper_mark_eV": -0.5}, "Pt 5d": {"electrons_per_atom": 8.8, "centre_eV": -4.2, "lower_mark_eV": -5.9, "upper_mark_eV": -2.2}}, "states_at_the_fermi_level_per_eV_per_atom": 0.58, "mean_states_per_eV_per_atom_in_ranges_from_the_fermi_level": {"−1.5 to 0 eV": 0.81, "−0.3 to 0 eV": 0.59, "0 to 0.3 eV": 0.66, "0 to 1.5 eV": 0.87}, "shares_at_the_fermi_level_percent": {"Nb 4d": 39, "Ti 3d": 29, "Pt 5d": 22, "the rest": 10}, "states_at_the_fermi_level_per_eV_per_atom_of_its_element": {"Ti 3d": 0.67, "Nb 4d": 0.89, "Pt 5d": 0.25}}, "ground_state": {"method": "r²SCAN", "program": "our DFT code", "energy_above_hull_meV_per_atom": 31, "magnetic_order": "antiferromagnetic"}, "notes_on_the_results": {"notes": ["Within 1.5 eV of the Fermi level the density of states, per eV and atom and averaged over about 0.1 eV, is highest (1.18) at +1.45 eV. Within 1.5 eV of the Fermi level it is lowest (0.55) at −0.10 eV."]}, "run_times": {"this_property": ["Our DFT code, r²SCAN single point with density of states (8 atoms, 416 k-points, 2,254-point k-mesh for the density of states, spin-polarised): 50 s on 16 vCPUs (AMD EPYC)."]}}